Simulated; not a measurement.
{"formula": "TeO3", "space_group": "R-3c", "property": "vacancy", "of": {"defect": "Te vacancy", "charge": 0}, "method": {"name": "r²SCAN supercell, relaxed in a fixed cell", "program": "dft", "known_error": "In 25 pure metals the vacancy's energy was 0.3 eV from the measured one on average and up to 1.1 eV off, and five vacancies other than O's in compounds with a gap were 0.2 to 1.1 eV too low; no alloy or metallic compound was checked, and of magnetic compounds only two oxides, whose O vacancies were 0.3 and 0.9 eV too high."}, "notes": ["Those differ slightly, which adds to the error of any difference between the runs, and can by itself fail a check.", "It is in a supercell of 96 atoms that repeats every 10.4 Å.", "In the compound the chemical potential of Te is at most its element's, and wherever it is lower, the vacancy costs less by as much.", "Only the neutral defect was calculated, though in a crystal with a gap a charged one may cost less.", "The values leave out spin–orbit coupling.", "The remaining notes are on the crystal's structure and ground state.", "The gap in r²SCAN is typically 20 to 30% too narrow, by our tests."], "values": {"formation_energy_with_its_atom_put_in_its_element_eV": 10.49, "the_same_with_no_atom_moved_eV": 13.15, "element_as": "trigonal Te (space group P3_121)", "change_of_net_moment_muB": 2.0}, "structure": {"cell": {"a": 4.945, "c": 13.079}, "sites": [["Te", "6b", 0, 0, 0], ["O", "18e", 0.3644, 0, 0.25]], "relaxed_in": "r²SCAN", "starting_structure": "a measured one from the Crystallography Open Database"}, "ground_state": {"method": "r²SCAN", "program": "dft", "energy_above_hull_meV_per_atom": 0, "magnetic_order": "none"}, "notes_on_the_results": {"notes": ["Relaxing moves the nearest atoms: 6 O by 0.05 to 0.50 Å inwards. That counts only the distance from the site, and the whole move is up to 1.72 Å. The distances that shorten by 0.4 Å or more, to under 3.6 Å, are 2 O–O from 2.73 to 1.35 Å, 2 O–O from 2.73 to 1.50 Å, 2 O–Te from 4.38 to 2.89 Å, 2 O–Te from 3.55 to 2.90 Å, 2 O–O from 2.73 to 2.30 Å, 2 O–O from 4.02 to 2.57 Å and 4 more, which may include new bonds.", "The crystal's gap in r²SCAN is 1.96 eV, and the vacancy leaves 6.0 electrons in it, about 1.0 eV above the valence band. Its empty levels lie down to about 0.1 eV under the conduction band.", "A learned potential (PET-OMat) gave DFT its first guess. It also pushed the atoms around this vacancy to look for other minima, and the lowest that it reached in that way led DFT to a higher form. DFT also started from the undistorted crystal, and that gave the form that counts. Five further starting structures for DFT had a new bond or two between the vacancy's anions. Those gave no clearly lower form. Also relaxed: the same site from a pushed guess, 1.01 eV higher (its largest move is O's 1.46 Å, its shortest new contact is O–O at 1.34 Å and its highest filled level lies about 1.2 eV above the valence band); the same site from a starting structure with bonded anions, 1.13 eV higher (its largest move is O's 1.48 Å, its shortest new contact is O–O at 1.33 Å and its highest filled level lies about 1.2 eV above the valence band); the same site from a starting structure with bonded anions, 1.19 eV higher (its largest move is O's 1.66 Å, its shortest new contact is O–O at 1.34 Å and its highest filled level lies about 1.4 eV above the valence band); the same site from a starting structure with bonded anions, 1.45 eV higher; the same site from a starting structure with bonded anions, 2.44 eV higher."]}, "run_times": {"this_property": ["The learned potential PET-OMat, relaxations of a supercell with a vacancy (95 atoms, 1 defect position): 3.0 min on 16 vCPUs (AMD EPYC).", "r²SCAN relaxation in a fixed cell, 14 runs (8 k-points): from 36 s (96 atoms, 5 steps) to 12 min (95 atoms, spin-polarised, 29 steps) on 16 vCPUs (AMD EPYC), summing to 45 min.", "r²SCAN single point, 21 runs (95 atoms, spin-polarised): from 44 s to 3.2 min (both of those: 8 k-points) on 16 vCPUs (AMD EPYC), summing to 28 min.", "r²SCAN single point, 2 runs (8 atoms): 6 s (96 k-points) and 10 s (216 k-points) on 4 vCPUs (AMD EPYC).", "r²SCAN single point (95 atoms, 8 k-points, spin-polarised): 5.4 min on 16 vCPUs (AMD EPYC).", "Together these used 22 vCPU-hours.", "Its runs, timed or not, include those on the perfect crystal, but not any shared ones behind its element's energy."]}}